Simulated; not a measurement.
{"series": "Core levels after adsorption of compounds of B on bare RuAl(110)", "what_changes": "the ligands", "about": "These values are gathered from the members' own records, and the series may have further members that aren't given here. A pair of members is compared in the methods that have both. The methods disagree on it if two put it in opposite orders, each by more than any stated margin, and it's otherwise too close to tell if one is within that margin. Signs are counted likewise. A percentage is null where the mean size is within the margin. Agreement between methods doesn't show that they're right.", "quantities": [{"quantity": "B 1s binding energy from the Fermi level, in eV", "methods_and_checks": ["Plane-wave PAW DFT in VASP 6.6.1, as the difference of total energies with and without a core hole, corrected on a surface for the hole's periodic images. Each functional takes the same structure, which r²SCAN+rVV10 in our DFT code relaxed, mostly from a learned potential's proposal. Each element's binding energies are tied to one measured line, so the functionals' agreement on their size shows little, and it's their changes between members that test them. The runs have a frozen core, and on our test molecules r²SCAN's 2p shifts of Al, Si, P and S were on average 6 to 7% larger than all-electron PySCF's, by up to 0.6 eV, and some metals' were off by as large a share or more. A small shift whose initial- and final-state parts nearly cancel can be off by a larger one. A member with unlike atoms of an element gives the sort that its note names. Unless the quantity names an element, that atom can be of another element from one member to the next, as the one that binds comes first. Outside metals each face has its own zero, its vacuum level, so a change of binding energy between faces includes that of their potentials, and spectra wouldn't show it as it stands. Members can differ in their site and coverage, and their own records have the known errors."], "members": [{"member": "BH3", "note": "1s of B in BH3, bonded to 3 H, and to 2 Ru and Al of the surface; its own record has a doubt; its sort is unchecked against measurements", "r²SCAN": 188.84, "RPBE": 189.19, "PBEsol": 189.11}, {"member": "BF3", "note": "1s of B in BF3, bonded to 3 F, and to 2 Ru of the surface; its sort is unchecked against measurements", "r²SCAN": 192.78, "RPBE": 192.97, "PBEsol": 192.88}, {"member": "BCl3", "note": "1s of B in BCl3, bonded to 3 Cl; its sort is unchecked against measurements", "r²SCAN": 191.65, "RPBE": 191.74, "PBEsol": 191.72}, {"member": "BMe3", "note": "1s of B in BMe3, bonded to 3 C, and to 2 Ru of the surface; its sort is unchecked against measurements", "r²SCAN": 188.51, "RPBE": 188.87, "PBEsol": 188.84}], "agreement": {"margin": 0.1, "all methods": {"on_each_member's_sign": {"agree": 4, "disagree": 0}, "on_each_pair's_order": {"agree": 6, "disagree": 0}}, "RPBE against r²SCAN": {"on_each_member's_sign": {"agree": 4, "disagree": 0}, "on_each_pair's_order": {"agree": 6, "disagree": 0}, "mean_difference": 0.248, "mean_absolute_difference_as_percent_of_the_mean_size": 0.1, "mean_absolute_difference_in_changes_between_members_as_percent_of_their_mean_size": 6.2}, "PBEsol against r²SCAN": {"on_each_member's_sign": {"agree": 4, "disagree": 0}, "on_each_pair's_order": {"agree": 6, "disagree": 0}, "mean_difference": 0.193, "mean_absolute_difference_as_percent_of_the_mean_size": 0.1, "mean_absolute_difference_in_changes_between_members_as_percent_of_their_mean_size": 6.1}}}, {"quantity": "shift of the named atom's line from the free molecule's, in eV", "methods_and_checks": ["Plane-wave PAW DFT in VASP 6.6.1, as the difference of total energies with and without a core hole, corrected on a surface for the hole's periodic images. Each functional takes the same structure, which r²SCAN+rVV10 in our DFT code relaxed, mostly from a learned potential's proposal. Each element's binding energies are tied to one measured line, so the functionals' agreement on their size shows little, and it's their changes between members that test them. The runs have a frozen core, and on our test molecules r²SCAN's 2p shifts of Al, Si, P and S were on average 6 to 7% larger than all-electron PySCF's, by up to 0.6 eV, and some metals' were off by as large a share or more. A small shift whose initial- and final-state parts nearly cancel can be off by a larger one. A member with unlike atoms of an element gives the sort that its note names. Unless the quantity names an element, that atom can be of another element from one member to the next, as the one that binds comes first. Outside metals each face has its own zero, its vacuum level, so a change of binding energy between faces includes that of their potentials, and spectra wouldn't show it as it stands. Members can differ in their site and coverage, and their own records have the known errors."], "members": [{"member": "BH3", "note": "1s of B in BH3, bonded to 3 H, and to 2 Ru and Al of the surface; counted from free BH3's B bonded to 3 H; its own record has a doubt; its sort is unchecked against measurements", "r²SCAN": -4.25, "RPBE": -4.45, "PBEsol": -4.28}, {"member": "BF3", "note": "1s of B in BF3, bonded to 3 F, and to 2 Ru of the surface; counted from free BF3's B bonded to 3 F; its sort is unchecked against measurements", "r²SCAN": -5.38, "RPBE": -5.22, "PBEsol": -5.07}, {"member": "BCl3", "note": "1s of B in BCl3, bonded to 3 Cl; counted from free BCl3's B bonded to 3 Cl; its sort is unchecked against measurements", "r²SCAN": -3.59, "RPBE": -3.66, "PBEsol": -3.46}, {"member": "BMe3", "note": "1s of B in BMe3, bonded to 3 C, and to 2 Ru of the surface; counted from free BMe3's B bonded to 3 C; its sort is unchecked against measurements", "r²SCAN": -2.66, "RPBE": -2.71, "PBEsol": -2.52}], "agreement": {"margin": 0.1, "all methods": {"on_each_member's_sign": {"agree": 4, "disagree": 0}, "on_each_pair's_order": {"agree": 6, "disagree": 0}}, "RPBE against r²SCAN": {"on_each_member's_sign": {"agree": 4, "disagree": 0}, "on_each_pair's_order": {"agree": 6, "disagree": 0}, "mean_difference": -0.04, "mean_absolute_difference_as_percent_of_the_mean_size": 3.0, "mean_absolute_difference_in_changes_between_members_as_percent_of_their_mean_size": 12.5}, "PBEsol against r²SCAN": {"on_each_member's_sign": {"agree": 4, "disagree": 0}, "on_each_pair's_order": {"agree": 6, "disagree": 0}, "mean_difference": 0.137, "mean_absolute_difference_as_percent_of_the_mean_size": 3.8, "mean_absolute_difference_in_changes_between_members_as_percent_of_their_mean_size": 11.7}}}, {"quantity": "shift from the substrate's own line, of a surface atom that the species has changed, in eV", "methods_and_checks": ["Plane-wave PAW DFT in VASP 6.6.1, as the difference of total energies with and without a core hole, corrected on a surface for the hole's periodic images. Each functional takes the same structure, which r²SCAN+rVV10 in our DFT code relaxed, mostly from a learned potential's proposal. Each element's binding energies are tied to one measured line, so the functionals' agreement on their size shows little, and it's their changes between members that test them. The runs have a frozen core, and on our test molecules r²SCAN's 2p shifts of Al, Si, P and S were on average 6 to 7% larger than all-electron PySCF's, by up to 0.6 eV, and some metals' were off by as large a share or more. A small shift whose initial- and final-state parts nearly cancel can be off by a larger one. A member with unlike atoms of an element gives the sort that its note names. Unless the quantity names an element, that atom can be of another element from one member to the next, as the one that binds comes first. Outside metals each face has its own zero, its vacuum level, so a change of binding energy between faces includes that of their potentials, and spectra wouldn't show it as it stands. Members can differ in their site and coverage, and their own records have the known errors."], "members": [{"member": "BH3", "note": "3d5/2 of surface Ru bonded to H, 6 Al and 4 Ru, and to B of the species; its own record has a doubt; its sort is unchecked against measurements", "r²SCAN": 0.39, "RPBE": 0.36, "PBEsol": 0.33}, {"member": "BF3", "note": "3d5/2 of surface Ru bonded to 6 Al and 4 Ru, and to F and B of the species; its sort is unchecked against measurements", "r²SCAN": 0.03, "RPBE": 0.01, "PBEsol": 0.03}, {"member": "BCl3", "note": "3d5/2 of surface Ru bonded to 6 Al and 4 Ru, and to Cl of the species; its sort is unchecked against measurements", "r²SCAN": 0.01, "RPBE": 0.0, "PBEsol": 0.03}, {"member": "BMe3", "note": "3d5/2 of surface Ru bonded to H, 6 Al and 4 Ru, and to C and B of the species; its sort is unchecked against measurements", "r²SCAN": 0.19, "RPBE": 0.18, "PBEsol": 0.19}], "agreement": {"margin": 0.1, "all methods": {"on_each_member's_sign": {"agree": 2, "disagree": 0, "too_close_to_tell": 2}, "on_each_pair's_order": {"agree": 5, "disagree": 0, "too_close_to_tell": 1}}, "RPBE against r²SCAN": {"on_each_member's_sign": {"agree": 2, "disagree": 0, "too_close_to_tell": 2}, "on_each_pair's_order": {"agree": 5, "disagree": 0, "too_close_to_tell": 1}, "mean_difference": -0.0175, "mean_absolute_difference_as_percent_of_the_mean_size": 11.3, "mean_absolute_difference_in_changes_between_members_as_percent_of_their_mean_size": 5.4}, "PBEsol against r²SCAN": {"on_each_member's_sign": {"agree": 2, "disagree": 0, "too_close_to_tell": 2}, "on_each_pair's_order": {"agree": 5, "disagree": 0, "too_close_to_tell": 1}, "mean_difference": -0.01, "mean_absolute_difference_as_percent_of_the_mean_size": 12.9, "mean_absolute_difference_in_changes_between_members_as_percent_of_their_mean_size": 18.5}}}]}